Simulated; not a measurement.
{"formula": "SrGeO3", "space_group": "Pm-3m", "property": "relaxed structure and ground state", "method": {"name": "BEEF-vdW", "program": "VASP 6.6.1", "in_general": "The crystal is relaxed with density functional theory in VASP, a plane-wave PAW code, using BEEF-vdW, a nonlocal van der Waals functional that was trained on molecules, solids and surfaces, with spin. DFT starts from a learned potential's guess (PET-MAD or PET-OMat) where that lies near the starting structure, and from the starting structure too where the guess goes far. A few collinear magnetic orders are tried wherever a moment survives, and the relaxation keeps the starting symmetry unless such an order lowers it. All this is at 0 K, for perfectly ordered crystals, without zero-point energy, spin–orbit coupling or a Hubbard U. VASP gives the energies, forces and stresses, and our own optimiser moves the atoms and the cell, with the stress corrected for the finite cutoff."}, "values": {"volume_Å3_per_atom": 11.54, "density_g_per_cm3": 5.99, "formation_energy_eV_per_atom": -2.182, "band_gap_eV": 0.0, "magnetic_order": "none"}, "structure": {"cell": {"a": 3.864}, "sites": [["Sr", "1a", 0, 0, 0], ["Ge", "1b", 0.5, 0.5, 0.5], ["O", "3c", 0, 0.5, 0.5]], "relaxed_in": "BEEF-vdW", "starting_structure": "a measured one from the Crystallography Open Database", "before_relaxation": {"space_group": "Pm-3m", "cell": {"a": 3.797}, "sites": [["Sr", "1a", 0, 0, 0], ["Ge", "1b", 0.5, 0.5, 0.5], ["O", "3c", 0, 0.5, 0.5]]}}, "measured": ["Measured at 298 K: a = 3.797 Å (Nakatsuka et al., Journal of Mineralogical and Petrological Sciences 113, 280, 2018; COD 1551299). That crystal was made under high pressure. The relaxed volume is 5.4% larger."], "notes_on_the_results": {"notes": ["Relaxed SrGeO₃: space group Pm-3m, 5 atoms in the primitive cell, 11.54 Å³ per atom, 5.99 g/cm³", "Neighbours: Sr has 12 O at 2.73 Å [SrO₁₂ cuboctahedron]. Ge has 6 O at 1.93 Å [GeO₆ octahedron]. O has 2 Ge at 1.93 Å (180° apart) and 4 Sr at 2.73 Å. The shortest Sr–Ge distance is 3.35 Å, Sr–Sr 3.86 Å and Ge–Ge 3.86 Å.", "Formation energy: −2.182 eV per atom, from fcc Sr (space group Fm-3m), Ge (space group Fd-3m) and O₂ molecules.", "Magnetism: no moments survive from a start with parallel spins.", "Band gap (BEEF-vdW): none, as the valence and conduction bands overlap, by at least 0.26 eV. The density of states at the Fermi level, averaged over about 0.1 eV, is under 0.02 per eV per atom."]}, "run_times": {"this_calculation": ["The learned potential PET-MAD, first guess at the structure, which DFT may not use (5 atoms): 11 s on 4 vCPUs (Intel Xeon).", "VASP, BEEF-vdW single point, 2 runs (5 atoms): 22 s (5×5×5 k-mesh, spin-polarised, light settings) and 36 s (864 k-points) on 16 vCPUs (AMD EPYC).", "The learned potential PET-OMat, finite-difference Hessian to precondition DFT's relaxation (5 atoms): 9 s on 4 vCPUs (AMD EPYC).", "VASP, BEEF-vdW relaxation (5 atoms, 500 k-points, 3 steps): 60 s on 16 vCPUs (AMD EPYC).", "VASP, BEEF-vdW single point with band energies (5 atoms, 686 k-points, bands at 301 k-points): 44 s on 16 vCPUs (Intel Xeon).", "Together these used 45 vCPU-minutes."]}}